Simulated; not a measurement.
{"what": "The passage of one Cr atom through monolayer 1H-MoS₂ with one S vacancy in the upper face, at 6% biaxial tension.", "series": ["Metals through monolayer 1H-MoS₂ with one S vacancy in the upper face, at 6% biaxial tension (the metal changes)", "Cr through monolayer 1H-MoS₂ with one S vacancy in the upper face, under biaxial tension (the strain changes)"], "method": "Plane-wave PAW DFT in our DFT code, with a smooth cutoff about 480 eV, Gaussian smearing of 0.01 eV, a dipole correction and a search for lower electronic states at each minimum and top. Structures, and every value that names no other method, are from r²SCAN+rVV10 on Γ alone, at its own lattice constant. The values of HSE06+rVV10, rev-vdW-DF2, RPBE are single points at those structures, and not their own minima or saddles. HSE06's rVV10 has our DFT code's own fitted damping. RPBE has no dispersion. Each value under energies includes the change that r²SCAN+rVV10 gave on a Γ-centred 3×3 k-mesh. The periodic cell is neutral, with one guest, and the sheet free-standing, with no substrate, metal film or field. Energies are static, with no zero-point or thermal terms, and with collinear spin and no spin–orbit coupling.", "search": "The learned potential PET-MAD-S 1.6 proposed the structures: it dropped the atom on up to ten spots of each face (or of one, where they're alike) and put it at 16 random places in the sheet, all within 2.5 Å of the defect's middle, and relaxed 14 ways through, of which 1 had its minima relaxed in DFT. The minima and tops given here were then relaxed in r²SCAN+rVV10, with every atom free and the cell fixed, the tops by a climbing elastic band. The atom was also dropped into the widest channel, and straight over the potential's best landing, in r²SCAN+rVV10 itself. The path is the lowest over all those hops, which may be joined through copies by symmetry. Hops that looked far lower than the highest weren't climbed. No path was tried on which the atom stays behind in place of one of the sheet's, so a lower route may exist. The landings and the path were chosen on the coarser k-mesh. In choosing the deepest minimum, two more within 0.15 eV of the lowest were also compared on the finer one.", "lab_check": "The barriers are unchecked, as we found no measured one for a metal's passage through a known opening. Against related measurements, mostly on supported sheets or bulk crystals, r²SCAN+rVV10 missed two of our marks. Taking a top under the free atom's energy plus 0.3 eV as passable, it gave 4 of 5 reported outcomes (3 of them inferred with DFT's help), but not the only one that was blocked, Au at bilayer silica. For K on graphene it gave a binding 46% (0.46 eV) stronger, and a height just over 7% lower, than those on graphite, against marks of 25% and 7%. It met our marks on 6 bond lengths in graphene's holes (1.2% off on average; 4 are EXAFS fits of N-doped carbon powders) and on adatoms' sites and magnetism (5 of 6 right, but not Co's site).", "known_errors": "The search can miss a lower path or minimum. A second one, with other random starts and twice the effort, moved 5 of 58 random cases' barriers by over 0.1 eV: one down by 0.4 eV (53%), and four up by 8 to 14%. Another learned potential led DFT to a barrier over 0.1 eV lower in 2 of 27 (by 4 to 5%), and to such a deeper minimum in 1 of 28 (by 7% of its binding). Cells about twice as large moved 10 barriers by 0.05 eV on average (1.5% of their mean, but 45% of the smallest), and their binding energies by up to 7%, though the cases that depend most on the k-mesh weren't among them. In 4 cases VASP, on the same structures, differed by up to 0.02 eV in the barrier (at most 8%) and up to 0.13 eV in the binding energy (29% of that one).", "definitions": "A minimum counts if the guest has pulled none of the sheet's atoms from its place and lies within 3.3 Å of the defect's axis, or else only where no other was found. A landing is the lowest such one that an atom dropped from that side relaxed into, which can lie within the sheet, or at which the proposed paths stopped at over 2.1 Å from the middle on that side, if the way from there has the same top. A barrier is the path's top over that landing, so it leaves out the energy to get away again afterwards. The binding energy is the free atom's and the empty sheet's, less that of the deepest minimum that counts, which needn't lie on the path. A height is over the sheet's middle plane, as that lies about the atom. The solid metal is antiferromagnetic bcc Cr.", "empty_sheet": {"cell": "Mo27S53", "unstrained_lattice_constant_A": 3.172, "faces_are_alike": false, "widest_straight_channel_radius_to_the_nuclei_A": 1.95, "cell_moment_muB": {"r²SCAN+rVV10": 2.0, "HSE06+rVV10": 2.0, "rev-vdW-DF2": 2.0, "RPBE": 2.0}, "highest_filled_and_lowest_empty_level_from_the_upper_vacuum_eV": {"r²SCAN+rVV10": [-5.76, -5.29], "HSE06+rVV10": [-6.08, -5.24]}, "about": "This is the lowest form that was found from starts near the plain cut. One whose atoms have hopped to other sites could be lower.", "largest_move_as_the_opening_relaxed_A": 0.72}, "free_atom_moment_muB": {"r²SCAN+rVV10": 6.0, "HSE06+rVV10": 6.0, "rev-vdW-DF2": 6.0, "RPBE": 6.0}, "outcome": "On the way from below the atom meets a trap, out of which it has to climb about 0.9 eV in r²SCAN+rVV10, more than the barrier from that side. A negative barrier means that those single points put the top's structure under the landing's, so that they show no barrier at that structure.", "energies": {"barrier_from_above_eV": {"r²SCAN+rVV10": 0.91, "HSE06+rVV10": 0.84, "rev-vdW-DF2": 0.67, "RPBE": 1.01}, "barrier_from_below_eV": {"r²SCAN+rVV10": 0.45, "HSE06+rVV10": 0.57, "rev-vdW-DF2": -0.04, "RPBE": 0.33}, "binding_energy_eV": {"r²SCAN+rVV10": 3.22, "HSE06+rVV10": 3.0, "rev-vdW-DF2": 3.5, "RPBE": 2.89}, "top_over_the_free_atom_eV": {"r²SCAN+rVV10": -2.32, "HSE06+rVV10": -2.16, "rev-vdW-DF2": -2.83, "RPBE": -1.88}, "deepest_minimum_over_the_solid_metal_eV": {"r²SCAN+rVV10": 0.53}, "top_over_the_solid_metal_eV": {"r²SCAN+rVV10": 1.43}, "deepest_minimum_over_an_adatom_on_the_perfect_sheet_eV": {"r²SCAN+rVV10": -1.03, "HSE06+rVV10": -0.7, "rev-vdW-DF2": -1.43, "RPBE": -1.44}, "top_over_an_adatom_on_the_perfect_sheet_eV": {"r²SCAN+rVV10": -0.12, "HSE06+rVV10": 0.15, "rev-vdW-DF2": -0.77, "RPBE": -0.43}}, "agreement": {"barrier_from_above": "The 4 functionals span 0.34 eV (37% of r²SCAN+rVV10's value), and agree on the sign.", "binding_energy": "The 4 functionals span 0.61 eV (19% of r²SCAN+rVV10's value), and agree on the sign.", "top_over_the_free_atom": "The 4 functionals span 0.95 eV (41% of r²SCAN+rVV10's value), and agree on the sign."}, "rates": {"about": "log₁₀ of the passages a second of an atom at the upper landing, by Arrhenius's law with an assumed, and not calculated, attempt frequency of 10¹³ per second. It leaves out getting away on the far side, and the atom's leaving by easier ways.", "at_100_C": {"r²SCAN+rVV10": 0.7, "HSE06+rVV10": 1.7, "rev-vdW-DF2": 4.0, "RPBE": -0.6, "spread_in_decades": 4.6}, "at_400_C": {"r²SCAN+rVV10": 6.2, "HSE06+rVV10": 6.7, "rev-vdW-DF2": 8.0, "RPBE": 5.4, "spread_in_decades": 2.5}}, "landing_from_above": {"height_A": 1.71, "nearest_neighbours_A": {"Mo": [2.74, 2.74, 2.74]}, "guest_hirshfeld_moment_muB": 4.03, "guest_bader_charge_e": 0.65, "largest_move_of_a_sheet_atom_A": 0.62, "cell_moment_muB": {"r²SCAN+rVV10": 2.0, "HSE06+rVV10": 2.0, "rev-vdW-DF2": 2.0, "RPBE": 2.0}, "highest_filled_and_lowest_empty_level_from_the_upper_vacuum_eV": {"r²SCAN+rVV10": [-5.61, -5.44], "HSE06+rVV10": [-5.93, -5.56]}}, "landing_from_below": {"height_A": -2.35, "nearest_neighbours_A": {"S": [2.26, 2.31, 2.32], "Mo": [3.02, 3.03]}, "guest_hirshfeld_moment_muB": 3.84, "guest_bader_charge_e": 1.02, "largest_move_of_a_sheet_atom_A": 0.27, "cell_moment_muB": {"r²SCAN+rVV10": 2.0, "HSE06+rVV10": 2.0, "rev-vdW-DF2": 2.0, "RPBE": 2.0}, "highest_filled_and_lowest_empty_level_from_the_upper_vacuum_eV": {"r²SCAN+rVV10": [-5.75, -5.28], "HSE06+rVV10": [-6.07, -5.25]}}, "top_of_the_path": {"height_A": 0.4, "nearest_neighbours_A": {"S": [2.28, 2.34, 2.34], "Mo": [2.44, 2.44, 2.44]}, "guest_hirshfeld_moment_muB": 2.54, "guest_bader_charge_e": 0.9, "largest_move_of_a_sheet_atom_A": 0.36, "cell_moment_muB": {"r²SCAN+rVV10": 2.0, "HSE06+rVV10": 2.0, "rev-vdW-DF2": 2.0, "RPBE": 2.0}, "highest_filled_and_lowest_empty_level_from_the_upper_vacuum_eV": {"r²SCAN+rVV10": [-5.85, -5.53], "HSE06+rVV10": [-6.18, -5.6]}, "energy_of_bending_the_sheet_alone_eV": 1.51}, "path": {"about": "From above to below, in r²SCAN+rVV10, without the finer mesh. Energies count from the landing from above, and the images' include the smearing's entropy.", "steps": [{"minimum_eV": 0.0, "height_A": 1.71, "nearest_neighbours_A": {"Mo": [2.74, 2.74, 2.74]}}, {"hop": "climbed", "top_eV": 0.16, "images_height_A": [1.71, 1.59, 1.46, 1.29, 1.07], "images_eV": [0.0, 0.03, 0.1, 0.16, 0.13], "images_cell_moment_muB": [2.0, 2.0, 2.0, 2.0, 2.0]}, {"minimum_eV": 0.13, "height_A": 1.07, "nearest_neighbours_A": {"S": [2.43], "Mo": [2.67, 2.67, 2.67]}}, {"hop": "climbed", "top_eV": 0.27, "images_height_A": [1.07, 1.14, 1.21, 1.29, 1.34], "images_eV": [0.13, 0.17, 0.27, 0.1, 0.04], "images_cell_moment_muB": [2.0, 2.0, 2.0, 2.0, 2.0]}, {"minimum_eV": 0.04, "height_A": 1.34, "nearest_neighbours_A": {"S": [2.4, 2.45, 2.45], "Mo": [2.64, 2.64]}}, {"hop": "climbed", "top_eV": 0.89, "images_height_A": [1.34, 0.95, 0.4, 0.03, -0.04], "images_eV": [0.04, 0.54, 0.89, 0.76, 0.55], "images_cell_moment_muB": [2.0, 2.0, 2.0, 2.0, 0.0]}, {"minimum_eV": 0.55, "height_A": -0.04, "nearest_neighbours_A": {"Mo": [2.34, 2.45, 2.45], "S": [2.35, 2.37, 2.37, 2.41, 2.41]}}, {"hop": "climbed", "top_eV": 0.75, "images_height_A": [-0.04, -0.12, -0.0, 0.01, -0.01], "images_eV": [0.55, 0.75, 0.66, 0.75, 0.55], "images_cell_moment_muB": [0.0, 0.0, 0.0, 0.0, 0.0], "its_dips_relaxed": [{"minimum_eV": 0.66, "height_A": 0.0, "nearest_neighbours_A": {"S": [2.25, 2.37, 2.37, 2.38, 2.38], "Mo": [2.31, 2.5, 2.5]}}]}, {"minimum_eV": 0.55, "height_A": -0.01, "nearest_neighbours_A": {"Mo": [2.34, 2.45, 2.45], "S": [2.35, 2.37, 2.37, 2.41, 2.41]}}, {"hop": "climbed", "top_eV": 0.89, "images_height_A": [-0.01, -0.48, -0.89, -1.26, -1.52], "images_eV": [0.55, 0.89, 0.67, 0.24, 0.04], "images_cell_moment_muB": [0.0, 2.0, 2.0, 2.0, 2.0]}, {"minimum_eV": 0.04, "height_A": -1.52, "nearest_neighbours_A": {"S": [2.39, 2.45, 2.45], "Mo": [2.64, 2.64]}}, {"hop": "climbed", "top_eV": 0.27, "images_height_A": [-1.52, -1.49, -1.47, -1.44, -1.42], "images_eV": [0.04, 0.1, 0.27, 0.16, 0.13], "images_cell_moment_muB": [2.0, 2.0, 2.0, 2.0, 2.0]}, {"minimum_eV": 0.13, "height_A": -1.42, "nearest_neighbours_A": {"S": [2.43], "Mo": [2.67, 2.67, 2.67]}}, {"hop": "climbed", "top_eV": 0.62, "images_height_A": [-1.42, -1.48, -1.76, -2.15, -2.35], "images_eV": [0.13, 0.09, 0.21, 0.62, 0.46], "images_cell_moment_muB": [2.0, 2.0, 2.0, 2.0, 2.0]}, {"minimum_eV": 0.46, "height_A": -2.35, "nearest_neighbours_A": {"S": [2.26, 2.31, 2.32], "Mo": [3.02, 3.03]}}], "crosses_this_far_from_the_axis_A": 2.1}, "structures": {"about": "Cartesian positions in Å, from r²SCAN+rVV10, of the guest and of 24 of the sheet's atoms about its way.", "cell": [[15.132, 8.737, 0.0], [-15.132, 8.737, 0.0], [0.0, 0.0, 17.0]], "empty": ["Mo 3.39 -1.95 -0.01", "Mo 1.92 1.11 -0.10", "S 3.41 0.02 1.49", "S 3.48 -0.01 -1.54", "Mo -1.92 1.11 -0.10", "S 0.00 0.00 -0.84", "Mo -3.39 3.94 0.00", "S -1.72 2.94 1.49", "S -1.73 3.02 -1.54", "Mo 0.00 3.91 -0.01", "S 1.72 2.94 1.49", "S 1.73 3.02 -1.54", "Mo -1.72 -4.91 0.00", "Mo -3.39 -1.95 -0.01", "S -1.69 -2.96 1.49", "S -1.75 -3.01 -1.54", "Mo 0.00 -2.22 -0.10", "S 1.69 -2.96 1.49", "S 1.75 -3.01 -1.54", "S -5.05 -2.92 1.49", "S -5.06 -2.92 -1.50", "Mo -5.11 0.97 -0.01", "S -3.41 0.02 1.48", "S -3.48 -0.01 -1.54"], "landing_from_above": ["Cr -0.01 0.00 1.72", "Mo 3.39 -1.96 -0.01", "Mo 1.76 1.01 -0.11", "S 3.32 -0.01 1.47", "S 3.43 -0.04 -1.54", "Mo -1.76 1.01 -0.11", "S 0.00 0.00 -1.46", "Mo -3.35 3.90 0.00", "S -1.65 2.88 1.47", "S -1.68 2.99 -1.54", "Mo 0.00 3.92 -0.01", "S 1.66 2.88 1.47", "S 1.68 2.99 -1.54", "Mo -1.70 -4.85 0.00", "Mo -3.39 -1.96 -0.01", "S -1.67 -2.87 1.47", "S -1.75 -2.95 -1.54", "Mo 0.00 -2.03 -0.11", "S 1.67 -2.87 1.47", "S 1.75 -2.95 -1.54", "S -5.06 -2.92 1.50", "S -5.08 -2.94 -1.49", "Mo -5.05 0.95 0.00", "S -3.32 -0.01 1.47", "S -3.43 -0.04 -1.54"], "landing_from_below": ["Cr -1.53 -0.88 -2.38", "Mo 3.40 -1.95 0.00", "Mo 1.93 1.11 -0.08", "S 3.41 0.02 1.50", "S 3.49 -0.01 -1.54", "Mo -1.89 1.10 -0.13", "S 0.08 0.04 -1.09", "Mo -3.38 3.93 0.00", "S -1.68 2.92 1.48", "S -1.71 3.03 -1.55", "Mo 0.01 3.92 0.00", "S 1.72 2.94 1.50", "S 1.74 3.02 -1.54", "Mo -1.72 -4.93 -0.02", "Mo -3.42 -1.98 -0.05", "S -1.70 -2.95 1.43", "S -1.75 -3.06 -1.61", "Mo 0.01 -2.19 -0.12", "S 1.69 -2.92 1.48", "S 1.77 -3.00 -1.55", "S -5.06 -2.92 1.48", "S -5.10 -2.95 -1.52", "Mo -5.13 0.98 -0.02", "S -3.40 0.00 1.43", "S -3.52 0.02 -1.61"], "top_of_the_path": ["Cr -1.60 -0.93 0.53", "Mo 3.45 -2.01 -0.03", "Mo 1.93 1.11 -0.02", "S 3.44 -0.04 1.50", "S 3.46 -0.03 -1.52", "Mo -1.91 1.42 -0.06", "S 0.00 0.00 -0.80", "Mo -3.40 4.04 -0.05", "S -1.74 3.15 1.51", "S -1.70 3.19 -1.63", "Mo -0.01 3.99 -0.03", "S 1.68 3.00 1.50", "S 1.70 3.01 -1.52", "Mo -1.70 -4.91 0.02", "Mo -3.68 -2.13 0.09", "S -1.67 -3.01 1.60", "S -1.77 -2.95 -1.37", "Mo 0.27 -2.37 -0.06", "S 1.86 -3.08 1.51", "S 1.91 -3.07 -1.63", "S -5.26 -3.04 1.59", "S -5.20 -3.00 -1.52", "Mo -5.11 0.98 0.02", "S -3.44 0.05 1.60", "S -3.43 -0.06 -1.37"]}, "run_times": ["relaxation with r²SCAN+rVV10 in our DFT code (3 atoms): 6 s on 8 vCPUs (AMD EPYC).", "starting structures, relaxed by the learned potential PET-MAD-S 1.6 (80 atoms): 43 s on 4 vCPUs (AMD EPYC).", "r²SCAN+rVV10 relaxations in our DFT code, with searches for lower electronic states, 29 runs (80 to 81 atoms): 249 to 2,367 s each on 16 vCPUs (AMD EPYC, Intel Xeon).", "a search for resting places and paths, by the learned potential PET-MAD-S 1.6 (81 atoms): 1,245 s on 8 vCPUs (AMD EPYC).", "r²SCAN+rVV10 climbing elastic band in our DFT code, with a search for lower electronic states at its top, 7 runs (81 atoms): 847 to 4,158 s each on 16 vCPUs (AMD EPYC, Intel Xeon).", "single points in our DFT code, with searches for lower electronic states, by r²SCAN+rVV10, rev-vdW-DF2, RPBE, 7 runs (1 to 81 atoms): 35 to 2,085 s each on 16 vCPUs (AMD EPYC, AMD EPYC 9755, Intel Xeon 6975P-C).", "HSE06+rVV10 single point in our DFT code, started from r²SCAN+rVV10's, with searches for lower electronic states, 3 runs (81 atoms): 64 to 71 s each on one H100.", "single points in our DFT code, with searches for lower electronic states, by r²SCAN+rVV10 (80 atoms): 773 s on 16 vCPUs (Intel Xeon).", "HSE06+rVV10 single point in our DFT code, started from r²SCAN+rVV10's, with searches for lower electronic states, 2 runs (1 to 80 atoms): 17 to 36 s each on one H200.", "r²SCAN+rVV10 relaxation of the solid metal in our DFT code (2 atoms): 10 s on 8 vCPUs (AMD EPYC)."]}